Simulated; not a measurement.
{"formula": "CaGe2O5", "space_group": "C2/c", "property": "Bader charges", "method": {"name": "r²SCAN, with Bader's analysis of the density", "program": "our DFT code", "known_error": "In our tests on over 100 crystals, our DFT code's and VASP's mean charges of an element differed by 0.01 e in the median, and by about 0.3 e at most, in perchlorates, where our DFT code's match a calculation with all the electrons."}, "notes": ["Sites are numbered by element in the order of the structure's list, and are given only where an element's atoms differ by 0.05 e or more.", "A Bader charge is not an oxidation state: in a salt it's usually smaller, and in an alloy it also counts how the atoms share the space.", "Our own script averages the atoms' charges, and gives any maximum of the density on a bond between two like atoms of a non-metal or metalloid to those atoms.", "The remaining notes are on the crystal's structure and ground state.", "A measured crystal that otherwise matches it is reported with a distortion to a lower symmetry, which the calculated one lacks.", "The gap in r²SCAN is typically 20 to 30% too narrow, by our tests."], "structure": {"cell": {"a": 6.559, "b": 8.786, "c": 6.887, "beta": 113.22}, "sites": [["Ca", "4e", 0, 0.3291, 0.25], ["Ge", "4a", 0, 0, 0], ["Ge", "4e", 0, 0.685, 0.25], ["O", "4e", 0, 0.0689, 0.25], ["O", "8f", 0.1055, 0.2019, 0.6017], ["O", "8f", 0.1934, 0.44, 0.9266]], "relaxed_in": "r²SCAN", "starting_structure": "a calculated one from the Materials Project"}, "values": {"mean_charges_e": {"Ca": 1.64, "Ge": 2.53, "O": -1.34}, "charges_of_unlike_sites_e": {"Ge1": 2.59, "Ge2": 2.46}, "mean_basin_volumes_Å3": {"Ca": 11.6, "Ge": 6.8, "O": 13.2}}, "ground_state": {"method": "r²SCAN", "program": "our DFT code", "energy_above_hull_meV_per_atom": 0, "magnetic_order": "none"}, "run_times": {"this_property": ["Our DFT code, r²SCAN single point with Bader charges (16 atoms, 245 k-points): 7 s on 16 vCPUs (AMD EPYC)."]}}